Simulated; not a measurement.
{"formula": "CaIn2P2", "space_group": "P6_3/mmc", "property": "refractive index and optical absorption", "method": {"name": "r²SCAN by independent particles, moved to HSE06's gap, without excitons, local fields, phonons or spin–orbit coupling", "program": "dft", "known_error": "In our tests on 54 crystals with direct gaps over 1.2 eV, it missed the refractive index measured below the gap by 3% on average, while Abbe numbers were about a quarter too high, and absorption near the edge was often only half the measured."}, "notes": ["The onsets share the error of HSE06's gap. In our tests on 150 semiconductors to which it gave 1 to 4 eV, HSE06 missed the measured gap by 0.3 eV on average, and was up to about 1 eV too narrow in ionic ones."], "caution": "Some of these results are doubtful; see the notes after them.", "values": {"refractive_index_at_long_wavelengths": 3.17, "electronic_permittivity": 10.0, "refractive_index_at_589_nm": 3.7, "refractive_index_at_589_nm_by_polarisation": {"across c": 3.6, "along c": 3.91}, "birefringence_at_long_wavelengths": 0.184, "birefringence_at_589_nm": 0.318, "abbe_number": null, "onset_of_direct_absorption_at_1_per_μm_eV": 1.5, "onset_above_band_gap_eV": 0.38, "onset_of_direct_absorption_at_10_per_μm_eV": 2.67, "direct_absorption_at_589_nm_per_μm": 2.8, "efficiency_of_an_ideal_solar_cell_0.5_μm_thick_by_direct_absorption_percent": 22.1}, "structure": {"cell": {"a": 4.049, "c": 17.479}, "sites": [["Ca", "2a", 0, 0, 0], ["In", "4f", "1/3", "2/3", 0.1701], ["P", "4f", "1/3", "2/3", 0.6027]], "relaxed_in": "r²SCAN", "starting_structure": "a measured one from the Crystallography Open Database"}, "ground_state": {"method": "r²SCAN", "program": "dft", "energy_above_hull_meV_per_atom": 0, "magnetic_order": "none"}, "notes_on_the_results": {"notes": ["Every transition is moved up by 0.21 eV, which makes the least direct gap 1.25 eV, as in HSE06. The band gap in HSE06 is 1.12 eV, and without phonons nothing is absorbed between the two.", "The transition across r²SCAN's least direct gap, at Γ, is allowed: its Kane energy 2|p|²/m is 3.7 eV, as a mean over polarisations (0.00 across c and 11 along c).", "Some polarisation reaches 1 per μm at 1.29 eV, and at 2.23 eV all of them do, a spread of 0.94 eV. By axis, it is first reached at 2.23 eV across c and 1.29 eV along c.", "Up to 8 eV, the mean ε₂, smoothed, has a peak of 24 at 3.9 eV.", "Light of 589 nm lies above the direct gap, so the index there is the real part of a complex one, which we haven't tested and which can change fast with the wavelength. The mean index rises by 0.5188 from 656 to 486 nm, for an Abbe number of 5.2, which doesn't count, since the crystal absorbs at or near those wavelengths.", "Sunlight (AM1.5G) offers 43.9 mA/cm² above the band gap of 1.12 eV, of which a film 500 nm thick on a mirror, with no reflection at its front, absorbs 29.6. With only the radiative loss of a perfect absorber with that gap, a film's efficiency would be 22.1%.", "The remaining notes are on the crystal's structure and ground state.", "At its size, the gap in r²SCAN is typically 20 to 40% too narrow, by our tests, and can be under half the real one."]}, "run_times": {"this_property": ["HSE06 single point with band energies (10 atoms, 98 k-points, bands at 3 k-points): 64 s on 16 vCPUs (AMD EPYC).", "r²SCAN single point with independent-particle optics, 2 runs (10 atoms, 162 k-points): 9 s (1 k-point for the optics, 26 empty bands) and 2.0 min (56 empty bands) on 4 vCPUs (AMD EPYC).", "Together these used 26 vCPU-minutes."]}}